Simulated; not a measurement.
{"formula": "La2Pd6SbP", "space_group": "Pmmn", "property": "plasma frequency and Fermi velocity", "method": {"name": "r²SCAN", "program": "The DFT code and BoltzTraP2 26.3.1", "known_error": "In our tests on 28 metals, its plasma frequencies missed the measured ones by 13% in the median and were mostly too high, most of all in the magnets Fe and FeSn, at 1.7 and 2.6 times the measured."}, "notes": ["BoltzTraP2 interpolated the bands from 1568 irreducible k-points. The sums over the Fermi surface are at 300 K, without spin–orbit coupling. The plasma frequency is Drude's, unscreened. All electrons are taken to have one mean free path λ, which isn't calculated. Correlations that make electrons heavier are left out."], "structure": {"origin_choice": 2, "cell": {"a": 5.553, "b": 8.896, "c": 8.375}, "sites": [["La", "4e", 0.25, 0.5011, 0.2375], ["Pd", "4e", 0.25, 0.5029, 0.6121], ["Pd", "4f", 0.0017, 0.25, 0.5006], ["Pd", "4f", 0.5073, 0.25, 0.0436], ["Sb", "2a", 0.25, 0.25, 0.7842], ["P", "2b", 0.25, 0.75, 0.7287]], "relaxed_in": "r²SCAN", "starting_structure": "a calculated one from the Alexandria database"}, "values": {"plasma_frequency_eV": 2.86, "rms_fermi_velocity_1e5_m_per_s": 4.21, "resistivity_times_mean_free_path_1e-16_ohm_m2": 27.1, "lowest_plasma_frequency_eV": 2.75, "highest_plasma_frequency_eV": 3.01, "resistivity_times_mean_free_path_along_best_axis_1e-16_ohm_m2": 25.1, "resistivity_times_mean_free_path_along_worst_axis_1e-16_ohm_m2": 28.3}, "ground_state": {"method": "r²SCAN", "program": "dft", "energy_above_hull_meV_per_atom": 68, "magnetic_order": "none"}, "notes_on_the_results": {"notes": ["The plasma frequency is 3.01 eV along c, 2.82 along b and 2.75 along a, with a root mean square of 2.86. On their own k-mesh, these sums have 0.37 states per eV and atom at the Fermi level.", "The resistivity times λ is 25.1 × 10⁻¹⁶ Ω m² along c, 28.0 along a and 28.3 along b, with a harmonic mean of 27.1."]}, "run_times": {"this_property": ["r²SCAN single point with band energies, 11 runs (20 atoms, 120 k-points): from 25 s (bands at 45 k-points) to 2.2 min (bands at 320 k-points) on 16 vCPUs (Intel Xeon), summing to 15 min.", "BoltzTraP2, band interpolation and Boltzmann transport, 5 runs (20 atoms, 8 bands): from 3 s (45 irreducible k-points) to 20 s (1,568 irreducible k-points) on 4 vCPUs (AMD EPYC), summing to 35 s.", "Together these used 4.1 vCPU-hours."]}}